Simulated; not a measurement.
{"material": "amorphous SiO₂/largely crystalline HfO₂ with an oxide layer of 75% Po and 25% Ta", "family": "dipole layers between amorphous silica and largely crystalline hafnia", "design": {"dopant": "Po", "codopant": "Ta", "share": 25}, "added_cations_1e14_per_cm2": {"Po": 5.44, "Ta": 1.81}, "method": "Learned potentials made this structure. NEP89 quenched the two films, and PET-MAD relaxed them, and then, with every mass set to 25 u, melted the middle of the stack at 5000 K, held it at 3200 K for 4.5 ps, cooled it to 1400 K in 9 ps and then to 100 K, and relaxed it. r²SCAN at 500 eV (PAW, Γ point, dipole correction) then relaxed it for up to 12 steps, towards 0.12 eV/Å. Atoms tagged 0 stayed where the potentials put them, and those tagged 2 moved as one body. The undoped stacks' and crystalline oxides' values were calculated beforehand in the DFT code, with the same PAW files. A threshold shift is the vacuum step of a blank, which is the same stack with a layer of HfO₂, less this stack's.", "check_against_measurements": "This method missed its check: for six elements, differences between mean shifts were 0.32 V off, where 0.25 was allowed and predicting no change gives 0.44. That supports a large change's direction, and not its size. The other quantities are unchecked. No measured shift was compared for Po.", "limits": "There is no silicon channel, gate metal or fixed charge, and the layer was put at the interface by hand. The potentials have no explicit long-range electrostatics. PET-MAD's energies favour large dipoles more than r²SCAN's do, so it probably exaggerates differences between layers. The slab's free faces can set its gap. The melt's height is fixed by an assumed volume for each oxide, which the added thickness mostly repeats.", "note": "This is one small glass. Its step scatters from glass to glass by 0.6 to 1.2 V, depending on the layer, so only the mean of many is a prediction. A state's shares are as the DFT code divides it among the atoms, and another division would give other shares.", "zero_of_the_shifts": "The blank only adds HfO₂ to HfO₂, which should shift nothing, yet its vacuum step lies 0.26 ± 0.05 V from that of the stack with no layer, for an unknown cause. So the zero of these shifts is unsure by about that much, and those from the blank were mostly more negative than the measured ones.", "threshold_shift_of_all_cells_V": {"mean": -0.857, "standard_error": 0.063, "cells": 126, "mean_from_the_stack_with_no_layer": -0.587}, "r2SCAN": {"vacuum_step_hafnia_less_silica_eV": -1.317, "slab_gap_eV": 2.697, "highest_filled_state_shares": {"O": 0.95, "Si": 0.05, "Hf": 0.0, "Po": 0.0, "Ta": 0.0}, "lowest_empty_state_shares": {"O": 0.47, "Si": 0.03, "Hf": 0.0, "Po": 0.5, "Ta": 0.01}, "threshold_shift_V": -0.385, "largest_force_left_eV_per_angstrom": 0.109, "dopants": {"Po": {"effective_coordination_number": 3.6, "oxygen_bond_angstrom": 2.07, "share_of_its_oxygens_on_Si": 0.45, "share_of_its_oxygens_on_Hf": 0.45}, "Ta": {"effective_coordination_number": 5.0, "oxygen_bond_angstrom": 1.942, "share_of_its_oxygens_on_Si": 0.2, "share_of_its_oxygens_on_Hf": 0.5}}, "Si_O_Si_bridges": 43, "oxygens_on_one_Si": 11, "O_O_bonds": 0}, "structure_from_the_learned_potentials": {"cell_angstrom": [10.5, 10.5, 30.0], "elements": "O O O O O Si Si Si Si O Si Si O O O O O O O O Si Si O O Si Si O O O O Si O O Si Si O O Si O O Si Si Si Si O Si O O O O O O Si Si O O O Si O O O O O Si O O O O O Si O O Hf O Hf Hf Hf Hf O O O O O O O O O O O Hf O O O O O O O O O O O O O O Hf Hf Hf O O O O O Hf Hf Hf O O O O O Hf Hf Hf Hf Hf Hf O Hf O Hf Hf O O O O O Hf Hf O O Hf O O O O O Po Po O O Po O O O O O O O Po O O O O O O Po Ta Po Ta", "tags": "0110100111100100111001010110001111000011111110111000011100000000001110012211112111212112212221211212122112122121212112121221222211221111212221121111111111111111111111111", "positions_angstrom": [[1.5, 6.109, 8.809], [0.38, 1.346, 11.88], [9.287, 5.059, 18.816], [9.453, 1.032, 5.482], [8.412, 0.626, 12.59], [4.208, 8.184, 6.487], [9.647, 2.476, 6.277], [8.5, 5.849, 12.24], [3.277, 8.696, 12.033], [3.785, 9.63, 10.816], [8.55, 4.106, 9.611], [3.072, 6.487, 8.675], [7.533, 4.379, 8.178], [2.0, 3.506, 11.602], [8.498, 3.562, 5.863], [2.8, 2.696, 7.801], [1.936, 1.628, 9.899], [1.128, 1.769, 15.188], [4.542, 7.69, 12.437], [9.347, 2.106, 7.84], [7.524, 4.675, 6.592], [0.894, 2.515, 10.837], [7.769, 8.031, 7.92], [3.96, 5.124, 12.594], [6.704, 9.218, 7.95], [10.461, 6.385, 8.952], [9.832, 6.8, 12.577], [3.265, 4.152, 5.716], [8.193, 6.123, 6.207], [9.105, 8.671, 5.68], [3.492, 3.566, 12.26], [4.704, 3.076, 11.242], [9.206, 0.43, 9.992], [4.424, 10.029, 14.391], [9.963, 10.041, 5.993], [0.976, 9.902, 5.474], [5.645, 8.907, 6.765], [2.952, 1.328, 8.665], [5.958, 0.834, 11.057], [3.412, 2.888, 13.734], [7.66, 3.592, 13.891], [0.182, 7.874, 11.658], [9.637, 0.374, 11.555], [6.265, 2.431, 11.307], [9.73, 5.004, 8.839], [2.338, 2.895, 6.244], [6.694, 2.838, 12.833], [3.653, 6.708, 10.173], [8.208, 5.345, 10.734], [3.351, 7.867, 7.84], [0.69, 3.065, 6.112], [9.98, 10.101, 7.615], [4.397, 5.188, 6.355], [5.066, 10.357, 10.114], [5.952, 9.182, 9.422], [6.792, 8.133, 18.748], [5.934, 4.643, 6.152], [2.359, 10.478, 6.089], [3.961, 5.355, 7.923], [3.424, 9.337, 5.667], [2.252, 0.192, 7.721], [2.692, 1.472, 5.494], [4.458, 0.77, 8.929], [8.807, 7.499, 6.813], [10.143, 7.243, 7.677], [4.354, 6.725, 5.74], [10.298, 7.412, 10.191], [10.005, 3.188, 10.343], [7.362, 2.988, 10.265], [9.003, 0.622, 8.397], [7.481, 0.161, 7.967], [10.054, 9.331, 11.967], [3.774, 4.924, 24.098], [4.924, 3.173, 24.522], [7.972, 8.498, 20.372], [7.684, 9.249, 17.193], [0.017, 10.092, 18.785], [0.052, 3.373, 19.014], [10.174, 3.183, 24.526], [1.395, 10.109, 20.906], [3.889, 6.686, 20.56], [6.098, 1.818, 19.024], [2.482, 3.181, 24.473], [0.947, 1.471, 19.062], [5.245, 4.925, 22.708], [7.117, 8.115, 15.442], [4.05, 8.122, 18.576], [5.244, 8.426, 22.706], [10.171, 10.182, 24.521], [9.764, 1.268, 16.125], [7.729, 10.18, 24.472], [7.771, 8.43, 22.514], [5.246, 1.428, 22.703], [1.33, 3.26, 20.888], [2.48, 10.178, 24.469], [9.006, 2.925, 20.196], [0.49, 10.422, 16.902], [2.524, 1.433, 22.514], [8.772, 4.515, 13.133], [2.522, 8.432, 22.509], [6.683, 3.238, 21.006], [4.922, 10.177, 24.519], [4.919, 6.675, 24.521], [4.506, 8.81, 15.484], [5.395, 6.59, 19.114], [1.11, 10.183, 22.996], [2.396, 1.418, 20.434], [7.773, 4.929, 22.517], [10.17, 6.679, 24.522], [9.902, 2.886, 17.234], [7.728, 6.683, 24.472], [9.252, 8.382, 18.408], [6.363, 3.177, 22.997], [7.549, 1.388, 20.382], [1.113, 3.183, 22.998], [6.612, 4.7, 18.847], [6.578, 6.561, 20.807], [7.774, 1.432, 22.515], [9.039, 10.278, 20.268], [7.732, 3.18, 24.473], [2.762, 4.909, 20.352], [3.772, 8.426, 24.095], [9.023, 8.43, 24.1], [7.951, 4.841, 20.406], [6.359, 6.676, 22.997], [9.026, 4.929, 24.101], [2.478, 6.682, 24.465], [3.778, 1.426, 24.097], [1.368, 6.709, 20.8], [0.068, 6.699, 19.06], [6.361, 10.178, 22.996], [10.494, 8.432, 22.71], [3.588, 10.39, 19.67], [3.541, 2.22, 17.404], [1.292, 8.448, 18.91], [4.136, 4.946, 18.752], [9.026, 1.432, 24.101], [2.693, 8.399, 20.342], [10.496, 1.435, 22.71], [2.523, 4.927, 22.512], [1.108, 6.681, 22.993], [6.601, 10.128, 20.919], [5.953, 10.217, 17.367], [10.494, 4.931, 22.708], [3.921, 0.769, 15.269], [3.389, 6.617, 15.996], [1.604, 5.96, 15.432], [5.367, 6.879, 15.12], [8.493, 10.217, 15.319], [2.227, 4.126, 16.009], [5.271, 6.114, 11.342], [5.874, 10.269, 13.699], [1.352, 4.978, 18.935], [3.251, 9.663, 13.334], [3.745, 2.941, 20.135], [8.657, 0.439, 17.768], [5.796, 3.328, 16.736], [6.791, 4.759, 14.729], [4.008, 9.946, 17.616], [0.455, 6.515, 16.913], [1.8, 7.993, 11.925], [6.007, 6.195, 16.935], [8.313, 2.718, 15.078], [7.127, 6.689, 12.625], [9.137, 6.817, 20.553], [7.437, 4.457, 16.745], [4.895, 3.114, 18.472], [7.73, 9.403, 13.642], [2.79, 2.382, 15.483]]}, "structure_after_r2SCAN": {"cell_angstrom": [10.5, 10.5, 30.0], "elements": "O O O O O Si Si Si Si O Si Si O O O O O O O O Si Si O O Si Si O O O O Si O O Si Si O O Si O O Si Si Si Si O Si O O O O O O Si Si O O O Si O O O O O Si O O O O O Si O O Hf O Hf Hf Hf Hf O O O O O O O O O O O Hf O O O O O O O O O O O O O O Hf Hf Hf O O O O O Hf Hf Hf O O O O O Hf Hf Hf Hf Hf Hf O Hf O Hf Hf O O O O O Hf Hf O O Hf O O O O O Po Po O O Po O O O O O O O Po O O O O O O Po Ta Po Ta", "tags": "0110100111100100111001010110001111000011111110111000011100000000001110012211112111212112212221211212122112122121212112121221222211221111212221121111111111111111111111111", "positions_angstrom": [[1.5, 6.109, 8.809], [0.335, 1.296, 11.879], [9.084, 4.809, 18.766], [9.453, 1.032, 5.482], [8.362, 0.485, 12.572], [4.208, 8.184, 6.487], [9.647, 2.476, 6.277], [8.463, 5.762, 12.247], [3.243, 8.59, 11.979], [3.76, 9.55, 10.78], [8.55, 4.052, 9.591], [3.072, 6.487, 8.675], [7.533, 4.379, 8.178], [1.965, 3.455, 11.604], [8.498, 3.562, 5.863], [2.8, 2.696, 7.801], [1.921, 1.594, 9.897], [1.049, 1.545, 15.148], [4.525, 7.604, 12.406], [9.347, 2.106, 7.84], [7.524, 4.675, 6.592], [0.863, 2.46, 10.837], [7.769, 8.031, 7.92], [3.941, 5.031, 12.589], [6.704, 9.218, 7.95], [10.454, 6.343, 8.927], [9.778, 6.744, 12.58], [3.265, 4.152, 5.716], [8.193, 6.123, 6.207], [9.105, 8.671, 5.68], [3.462, 3.471, 12.257], [4.673, 3.01, 11.216], [9.195, 0.395, 9.986], [4.338, 9.86, 14.367], [9.963, 10.041, 5.993], [0.976, 9.902, 5.474], [5.645, 8.907, 6.765], [2.952, 1.328, 8.665], [5.929, 0.761, 11.055], [3.37, 2.756, 13.71], [7.608, 3.494, 13.872], [0.151, 7.79, 11.64], [9.611, 0.295, 11.553], [6.239, 2.362, 11.251], [9.743, 4.953, 8.828], [2.338, 2.895, 6.244], [6.685, 2.775, 12.762], [3.663, 6.672, 10.17], [8.187, 5.249, 10.742], [3.351, 7.867, 7.84], [0.69, 3.065, 6.112], [9.98, 10.101, 7.615], [4.397, 5.188, 6.355], [5.032, 10.306, 10.095], [5.943, 9.149, 9.41], [6.627, 7.896, 18.694], [5.934, 4.643, 6.152], [2.359, 10.478, 6.089], [3.961, 5.355, 7.923], [3.424, 9.337, 5.667], [2.252, 0.192, 7.721], [2.692, 1.472, 5.494], [4.458, 0.77, 8.929], [8.807, 7.499, 6.813], [10.143, 7.243, 7.677], [4.354, 6.725, 5.74], [10.228, 7.324, 10.187], [9.979, 3.136, 10.333], [7.334, 2.915, 10.205], [9.003, 0.622, 8.397], [7.481, 0.161, 7.967], [10.067, 9.261, 11.934], [3.587, 4.666, 24.051], [4.737, 2.915, 24.476], [7.789, 8.247, 20.336], [7.528, 9.034, 17.154], [-0.143, 9.844, 18.75], [-0.125, 3.127, 18.992], [9.987, 2.925, 24.48], [1.22, 9.856, 20.838], [3.712, 6.453, 20.522], [5.949, 1.572, 18.954], [2.295, 2.923, 24.426], [0.765, 1.231, 19.024], [5.057, 4.666, 22.662], [7.018, 7.924, 15.399], [3.876, 7.899, 18.525], [5.056, 8.168, 22.659], [9.983, 9.924, 24.474], [9.676, 1.054, 16.09], [7.542, 9.922, 24.425], [7.584, 8.172, 22.468], [5.058, 1.17, 22.657], [1.16, 3.012, 20.832], [2.292, 9.92, 24.422], [8.816, 2.674, 20.151], [0.38, 10.188, 16.874], [2.336, 1.175, 22.467], [8.738, 4.453, 13.177], [2.334, 8.174, 22.462], [6.48, 2.989, 20.945], [4.734, 9.919, 24.472], [4.732, 6.417, 24.474], [4.404, 8.601, 15.407], [5.207, 6.373, 19.062], [0.922, 9.925, 22.949], [2.212, 1.176, 20.394], [7.585, 4.671, 22.47], [9.983, 6.421, 24.476], [9.757, 2.663, 17.193], [7.54, 6.425, 24.425], [9.083, 8.146, 18.339], [6.176, 2.919, 22.95], [7.374, 1.126, 20.35], [0.926, 2.925, 22.951], [6.421, 4.426, 18.791], [6.397, 6.302, 20.744], [7.587, 1.174, 22.469], [8.854, 10.022, 20.218], [7.544, 2.922, 24.426], [2.576, 4.682, 20.306], [3.585, 8.168, 24.048], [8.835, 8.172, 24.053], [7.75, 4.581, 20.369], [6.172, 6.418, 22.95], [8.838, 4.671, 24.054], [2.291, 6.424, 24.418], [3.59, 1.168, 24.05], [1.197, 6.459, 20.74], [-0.119, 6.454, 18.998], [6.173, 9.92, 22.95], [10.306, 8.174, 22.663], [3.411, 10.186, 19.576], [3.398, 2.021, 17.356], [1.121, 8.191, 18.853], [3.957, 4.723, 18.717], [8.839, 1.174, 24.054], [2.5, 8.144, 20.299], [10.308, 1.177, 22.663], [2.336, 4.668, 22.465], [0.92, 6.422, 22.946], [6.413, 9.875, 20.858], [5.786, 9.984, 17.323], [10.306, 4.673, 22.661], [3.831, 0.584, 15.258], [3.265, 6.395, 15.902], [1.469, 5.751, 15.403], [5.275, 6.684, 15.1], [8.389, 10.043, 15.27], [2.07, 3.931, 15.968], [5.218, 6.02, 11.337], [5.791, 10.13, 13.688], [1.168, 4.732, 18.886], [3.178, 9.553, 13.278], [3.57, 2.69, 20.064], [8.534, 0.213, 17.713], [5.636, 3.098, 16.674], [6.689, 4.609, 14.714], [3.847, 9.714, 17.577], [0.288, 6.304, 16.848], [1.775, 7.863, 11.877], [5.857, 5.979, 16.897], [8.217, 2.572, 15.043], [7.064, 6.567, 12.605], [8.966, 6.578, 20.499], [7.268, 4.209, 16.725], [4.754, 2.897, 18.464], [7.628, 9.289, 13.597], [2.698, 2.197, 15.448]]}, "run_times": ["melt and quench of 2 cells with the learned potential PET-MAD, 64 runs (169 atoms): 2,143 to 4,948 s each on 4 vCPUs (AMD EPYC, Intel Xeon).", "r²SCAN relaxation, 128 runs (169 atoms): 543 to 2,041 s each on 16 vCPUs (AMD EPYC, Intel Xeon).", "HSE06 single point, 4 runs (169 atoms): 779 to 1,603 s each on 16 vCPUs (AMD EPYC)."]}